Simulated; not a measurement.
{"formula": "BaAg2SiSe4", "space_group": "I222", "property": "phonon spectrum", "method": {"name": "harmonic phonons by finite displacements in r²SCAN+rVV10", "program": "The DFT code for the forces and phonopy 4.13 for the dynamical matrices, with our own scripts for the force constants, their interpolation and the sums", "known_error": "In our tests of r²SCAN on insulators without moments, the highest optical frequency at Γ, without any longitudinal shift, was typically 1.3% from the measured one (91 crystals) and the entropy at 298 K 1.2% (62), with nine in ten within about 6 and 4%, but one soft polar mode was 30% too low. Those tests had phonopy's usual interpolation, and not this one, which hasn't been tested against measurement. It's least sure for the softest sound waves, which it can make too stiff or too soft, and so for the displacements, above all in layers, chains or molecules."}, "notes": ["The force constants are from frozen waves at 5 distinct wavevectors, on a superlattice that is at least 12 Å across.", "The LO–TO splitting is from Born charges and ε∞ found by perturbation theory with r²SCAN.", "The optical frequencies at Γ are without the shift of the longitudinal modes.", "The sums over the modes are given whether or not the crystal survives to each temperature, and leave out anharmonicity and thermal expansion.", "An instability between the calculated wavevectors could be missed, as could a weak one to a uniform strain.", "The Debye temperature is that of a Debye spectrum with the same mean frequency, and can lie far from the usual one, which rests on the sound waves.", "Wavevectors q are in the reciprocal axes of the conventional cell.", "The remaining notes are on the crystal's structure and ground state.", "r²SCAN+rVV10 puts Cu's and Ag's filled d levels too high, so such a compound's gap is typically 0.6 to 1.1 eV too narrow, and can close."], "values": {"has_imaginary_modes": false, "highest_frequency_cm-1": 429, "optical_frequencies_at_gamma_cm-1": [35, 43, 45, 48, 54, 70, 98, 102, 110, 116, 118, 138, 143, 152, 165, 188, 199, 223, 402, 402, 415], "highest_longitudinal_frequency_at_gamma_cm-1": 429, "frequencies_at_zone_boundary_cm-1": {"q = (1/2, 1/2, 0)": [29, 35, 37, 43, 45, 49, 71, 74, 80, 84, 94, 103, 110, 121, 125, 153, 157, 170, 185, 191, 227, 412, 414, 421], "q = (0, 0, 1)": [29, 36, 37, 54, 56, 71, 71, 73, 80, 92, 93, 100, 106, 117, 125, 147, 155, 166, 190, 194, 225, 415, 420, 428], "q = (0, 1/2, 1/2)": [31, 40, 43, 47, 52, 57, 58, 58, 83, 93, 100, 100, 103, 128, 130, 143, 160, 161, 188, 198, 225, 408, 411, 426], "q = (1/2, 0, 1/2)": [34, 40, 44, 46, 50, 51, 69, 74, 75, 86, 91, 100, 102, 118, 130, 152, 161, 169, 186, 191, 228, 406, 420, 422]}, "dispersion_cm-1": {"(ζ, 0, 0)": {"ζ = 0": [0, 0, 0, 35, 43, 45, 48, 56, 70, 98, 102, 116, 118, 119, 138, 144, 152, 165, 195, 199, 223, 402, 415, 420], "ζ = 1/4*": [19, 23, 41, 42, 45, 49, 53, 61, 68, 90, 101, 108, 114, 121, 124, 149, 162, 163, 194, 195, 225, 405, 417, 419], "ζ = 1/2*": [32, 34, 43, 48, 49, 59, 62, 68, 77, 88, 98, 100, 111, 112, 127, 152, 164, 165, 185, 193, 228, 412, 417, 421], "ζ = 3/4*": [32, 37, 42, 50, 51, 63, 68, 72, 77, 91, 92, 104, 107, 123, 132, 140, 159, 166, 189, 190, 228, 415, 417, 426], "ζ = 1": [29, 36, 37, 54, 56, 71, 71, 73, 80, 92, 93, 100, 106, 117, 125, 147, 155, 166, 190, 194, 225, 415, 420, 428]}, "(0, ζ, 0)": {"ζ = 0": [0, 0, 0, 35, 43, 45, 48, 54, 83, 102, 104, 110, 118, 125, 138, 143, 152, 165, 188, 201, 223, 402, 402, 429], "ζ = 1/4*": [21, 23, 35, 40, 43, 47, 50, 54, 78, 99, 101, 111, 114, 127, 134, 143, 155, 163, 188, 200, 224, 404, 405, 428], "ζ = 1/2*": [32, 38, 41, 46, 51, 56, 59, 66, 74, 92, 97, 108, 112, 124, 127, 143, 159, 161, 189, 197, 226, 409, 411, 427], "ζ = 3/4*": [31, 38, 40, 50, 53, 65, 71, 72, 82, 89, 93, 108, 111, 112, 125, 145, 156, 165, 190, 194, 226, 413, 417, 427], "ζ = 1": [29, 36, 37, 54, 56, 71, 71, 73, 80, 92, 93, 100, 106, 117, 125, 147, 155, 166, 190, 194, 225, 415, 420, 428]}, "(0, 0, ζ)": {"ζ = 0": [0, 0, 0, 35, 43, 47, 48, 54, 70, 98, 110, 116, 118, 118, 138, 143, 152, 171, 188, 199, 223, 402, 415, 420], "ζ = 1/4*": [16, 19, 28, 39, 45, 47, 52, 53, 74, 98, 104, 109, 114, 125, 134, 144, 155, 170, 188, 198, 224, 404, 417, 419], "ζ = 1/2*": [27, 32, 34, 48, 50, 50, 56, 72, 79, 89, 100, 106, 109, 118, 131, 145, 159, 166, 188, 198, 225, 409, 418, 422], "ζ = 3/4*": [31, 34, 36, 52, 53, 61, 69, 76, 80, 95, 97, 98, 106, 114, 128, 146, 158, 165, 190, 196, 225, 413, 419, 427], "ζ = 1": [29, 36, 37, 54, 56, 71, 71, 73, 80, 92, 93, 100, 106, 117, 125, 147, 155, 166, 190, 194, 225, 415, 420, 428]}}, "density_of_states": {"bin_width_cm-1": 25, "percent_of_modes": [1, 19, 15, 12, 12, 8, 9, 8, 0, 4, 0, 0, 0, 0, 0, 0, 11, 1]}, "mean_frequency_cm-1": 143, "mean_frequency_by_element_cm-1": {"Ag": 72, "Ba": 80, "Si": 364, "Se": 140}, "debye_temperature_of_the_mean_frequency_K": 275, "widest_gap_cm-1": 173, "branch_groups": [{"branches": 18, "range_cm-1": [0, 171], "kinetic_energy_percent": {"Se": 52, "Ag": 29, "Ba": 17}}, {"branches": 2, "range_cm-1": [185, 201], "kinetic_energy_percent": {"Se": 61, "Ag": 38}}, {"branches": 1, "range_cm-1": [223, 229], "kinetic_energy_percent": {"Se": 98}}, {"branches": 3, "range_cm-1": [402, 429], "kinetic_energy_percent": {"Si": 83, "Se": 17}}], "zero_point_energy_meV_per_atom": 26.6, "vibrational_free_energy_meV_per_atom": {"50 K": 25, "100 K": 18, "200 K": -10, "298 K": -48, "600 K": -209, "1000 K": -482}, "vibrational_entropy_J_per_K_mol_atoms": {"50 K": 8.5, "100 K": 18.9, "200 K": 33.0, "298 K": 42.1, "600 K": 59.0, "1000 K": 71.6}, "isochoric_heat_capacity_J_per_K_mol_atoms": {"50 K": 11.8, "100 K": 18.0, "200 K": 22.1, "298 K": 23.5, "600 K": 24.6, "1000 K": 24.8}, "isochoric_specific_heat_at_298_K_J_per_g_K": 0.27, "mean_on_site_force_constant_N_per_m": {"Ag": 50, "Ba": 59, "Si": 242, "Se": 119}, "rms_displacement_along_one_axis_at_298_K_Å": {"Ag": 0.177, "Ba": 0.118, "Si": 0.102, "Se": 0.115}, "rms_displacement_along_one_axis_at_0_K_Å": {"Ag": 0.055, "Ba": 0.042, "Si": 0.049, "Se": 0.046}, "rms_displacement_by_axis_at_298_K_Å": {"Ag": {"a": 0.141, "b": 0.174, "c": 0.208}, "Ba": {"a": 0.129, "b": 0.117, "c": 0.107}, "Si": {"a": 0.096, "b": 0.102, "c": 0.106}, "Se": {"a": 0.108, "b": 0.113, "c": 0.124}}}, "structure": {"cell": {"a": 7.004, "b": 7.204, "c": 8.172}, "sites": [["Ag", "4i", 0, 0, 0.3116], ["Ba", "2b", 0.5, 0, 0], ["Si", "2d", 0, 0.5, 0], ["Se", "8k", 0.1869, 0.3115, 0.8436]], "relaxed_in": "r²SCAN+rVV10", "starting_structure": "a calculated one, made by putting other elements into a structure from the Materials Project or the Crystallography Open Database and relaxing it with the learned potential PET-OMat"}, "ground_state": {"method": "r²SCAN+rVV10", "program": "dft", "energy_above_hull_meV_per_atom": 0, "magnetic_order": "none"}, "notes_on_the_results": {"notes": ["For the interpolation, each force constant, apart from the dipoles' part, which is summed by Ewald's method, is shared among its pair's periodic images, with weights that fall as the seventh power of their distance, and the shares are then adjusted to meet Born and Huang's conditions of rotational invariance and zero stress. That leaves the modes at the superlattice's own wavevectors as they were calculated.", "The zone's boundary is listed only where a wave doubles the cell. The softest mode there has 62% of its kinetic energy on Ag and 34% on Se. Ag moves furthest.", "The dispersion's lines are in the reciprocal axes of the conventional cell, and run from Γ up to the wave that doubles the primitive cell. A point with * is interpolated, which is least sure for the lowest branches, and can make a real mode imaginary, or an imaginary one real. At ζ = 0 the longitudinal modes have their shift for that direction."]}, "run_times": {"this_property": ["r²SCAN+rVV10 single point (8 atoms, 256 k-points): 25 s on 4 vCPUs (AMD EPYC).", "r²SCAN+rVV10 single point, 57 runs: from 14 s (8 atoms, 256 k-points) to 39 s (16 atoms, 128 k-points) on 16 vCPUs (AMD EPYC), summing to 25 min.", "r²SCAN DFPT permittivity and Born charges with their ground state (8 atoms, 108 k-points, further k-points of its own for the field's response): 34 s on 16 vCPUs (AMD EPYC).", "phonopy, phonon spectrum and thermal properties from given force constants (8 atoms): 3 s on 4 vCPUs (AMD EPYC).", "phonopy, phonon spectrum and thermal properties from given force constants (8 atoms): 7 s on 1 vCPU (Intel Xeon).", "phonopy, phonon density of states from given force constants (8 atoms): 2 s on 1 vCPU (Intel Xeon).", "phonopy, phonon dispersion from given force constants (8 atoms): 1 s on 1 vCPU (Intel Xeon).", "Together these used 6.8 vCPU-hours."]}}